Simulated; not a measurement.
{"formula": "Ru2ZrIn", "space_group": "P4/mmm", "property": "Bader charges", "method": {"name": "r²SCAN, with Bader's analysis of the density", "program": "our DFT code", "known_error": "In our tests on over 100 crystals, our DFT code's and VASP's mean charges of an element differed by 0.01 e in the median, and by about 0.3 e at most, in perchlorates, where our DFT code's match a calculation with all the electrons."}, "notes": ["A Bader charge is not an oxidation state: in a salt it's usually smaller, and in an alloy it also counts how the atoms share the space.", "Our own script averages the atoms' charges, and gives any maximum of the density on a bond between two like atoms of a non-metal or metalloid to those atoms.", "Electrons between the atoms, as in an electride, count as an atom's unless the density has a maximum there."], "values": {"mean_charges_e": {"Ru": -0.98, "Zr": 1.6, "In": 0.36}, "mean_basin_volumes_Å3": {"Ru": 19.2, "Zr": 12.7, "In": 15.7}}, "structure": {"cell": {"a": 4.498, "c": 3.298}, "sites": [["Ru", "2e", 0, 0.5, 0.5], ["Zr", "1a", 0, 0, 0], ["In", "1c", 0.5, 0.5, 0]], "relaxed_in": "r²SCAN", "starting_structure": "a calculated one from the Alexandria database"}, "ground_state": {"method": "r²SCAN", "program": "our DFT code", "energy_above_hull_meV_per_atom": 17, "magnetic_order": "none"}, "run_times": {"this_property": ["Our DFT code, r²SCAN single point with Bader charges (4 atoms, 3,146 k-points): 39 s on 4 vCPUs (Intel Xeon)."]}}